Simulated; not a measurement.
{"formula": "K3Cd2PdF9", "space_group": "P-3m1", "property": "orbital make-up of the electronic states", "method": {"name": "r²SCAN, with Löwdin's projections of the states", "program": "our DFT code", "known_error": "In our tests on 61 crystals, our DFT code and VASP agreed within 0.05 eV on a centre and 1 point on a share nine times in ten, but another choice of orbitals often changes a share by 10 to 60% of itself, and typically moves a centre by 0.1 eV, or by 0.3 for an early metal's d and 0.7 for a metal's p."}, "notes": ["Our DFT code projects the states on free atoms' orbitals, made orthogonal by Löwdin's method, and our own script averages over energy, so counts and shares are approximate.", "A shell's centre is the mean energy of the middle 80% of its filled states, over all its element's atoms, and its marks are the means around their 10% and 90% points. Its count includes its share of the bonds, so a formally empty shell has one too.", "What a shell has below the lowest energy that is counted, as in the 2s bands of N, O and F, is left out, so its count can be short.", "In our tests against measurement (in arXiv:1505.05245 and arXiv:2007.11150), r²SCAN put the d states of Zn and Cd 1.6 to 3.2 eV too high.", "Energies are from the valence-band top, and states are counted down to −12 eV, or −17 for K 3p and Cd 4d. A shell may have gaps between its marks, so its centre is a mean and needn't be a level. Weight in a distant band can pull a mark far out, and the centre too.", "The shares of the highest filled and the lowest empty state are means over any states that are degenerate with them. Those within 0.3 eV can differ, since a flatter band nearby can outweigh that state.", "The rest of the states lies in shells that aren't named, such as most elements' outer s, or in no orbital, as between the atoms. Most metals' empty p shells aren't projected on, so their neighbours' counts and shares take in part of that weight.", "The remaining notes are on the crystal's structure and ground state.", "r²SCAN can choose the wrong magnetic order, or give one to a crystal that really has none."], "caution": "The crystal's structure or ground state is in some doubt; see the notes after the results.", "structure": {"cell": {"a": 6.152, "c": 7.55}, "sites": [["K", "1a", 0, 0, 0], ["K", "2d", "1/3", "2/3", 0.3434], ["Cd", "2d", "1/3", "2/3", 0.8319], ["Pd", "1b", 0, 0, 0.5], ["F", "3e", 0.5, 0, 0], ["F", "6i", 0.1661, 0.8339, 0.6626]], "relaxed_in": "r²SCAN", "starting_structure": "a calculated one from the Alexandria database"}, "values": {"filled_shells": {"K 3p": {"electrons_per_atom": 6.0, "centre_eV": -12.57, "lower_mark_eV": -12.7, "upper_mark_eV": -12.5}, "Cd 4d": {"electrons_per_atom": 9.9, "centre_eV": -6.55, "lower_mark_eV": -7.5, "upper_mark_eV": -3.5}, "Pd 4d": {"electrons_per_atom": 8.3, "centre_eV": -1.78, "lower_mark_eV": -4.9, "upper_mark_eV": -0.4}, "F 2p": {"electrons_per_atom": 5.8, "centre_eV": -3.61, "lower_mark_eV": -5.7, "upper_mark_eV": -2.5}}, "shares_within_0.3_eV_of_the_valence_band_top_percent": {"Pd 4d": 52, "F 2p": 40, "Cd 4d": 3, "the rest": 4}, "shares_within_0.3_eV_of_the_conduction_band_bottom_percent": {"Pd 4d": 73, "F 2p": 18, "Cd 4d": 1, "the rest": 8}, "shares_of_the_highest_filled_state_percent": {"Pd 4d": 49, "F 2p": 44, "Cd 4d": 4, "the rest": 3}, "shares_of_the_lowest_empty_state_percent": {"Pd 4d": 74, "F 2p": 13, "the rest": 12}}, "ground_state": {"method": "r²SCAN", "program": "our DFT code", "energy_above_hull_meV_per_atom": 36, "magnetic_order": "antiferromagnetic"}, "notes_on_the_results": {"notes": ["The highest energy at which K 3p holds most of the states is −12.48 eV, and the next band begins 4.75 eV above that.", "The remaining notes are on the crystal's structure and ground state.", "A non-collinear magnetic order, of which none was calculated, is likely to be lower.", "Without a U, the gap in r²SCAN of a compound with moments on an open d shell can be several times too narrow."]}, "run_times": {"this_property": ["Our DFT code, r²SCAN single point with density of states (30 atoms, 48 k-points, 432-point k-mesh for the density of states, spin-polarised): 6.3 min on 16 vCPUs (Intel Xeon)."]}}